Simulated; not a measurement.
{"series": "The intrinsic stacking fault on (1 1 1) in fcc Al(1−x)Ag(x)", "what_changes": "the composition", "about": "These values are gathered from the members' own records, and the series may have further members that aren't given here. A pair of members is compared in the methods that have both. The methods disagree on it if two put it in opposite orders, each by more than any stated margin, and it's otherwise too close to tell if one is within that margin. Signs are counted likewise. A percentage is null where the mean size is within the margin. Agreement between methods doesn't show that they're right.", "quantities": [{"quantity": "the fault's energy, in mJ/m²", "methods_and_checks": ["r²SCAN relaxed a member in the DFT code, with plane waves and PAW, and any other functional is a single point on that structure, scaled to its own volume but for HSE06 and TASK. The changes from the pure host missed their check against six measured alloys, of Cu, Ag, Ni and Ge. All fell, as measured, but five fell too far, and the median error was 91% (19 mJ/m²). In Cu that can take the energy below zero, where the measured ones stay positive. The one semiconductor was GeSi, whose measured change is within its own error. Real alloys needn't be random."], "members": [{"member": "x = 0", "r2SCAN": 160.0, "PBEsol": 127.0, "RPBE": 118.0}, {"member": "x = 0.083", "note": "Its 3 quasirandom cells span 1.6 mJ/m².", "r2SCAN": 182.0, "PBEsol": 155.0, "RPBE": 139.0}, {"member": "x = 0.167", "note": "Its 3 quasirandom cells span 5.4 mJ/m².", "r2SCAN": 186.0, "PBEsol": 173.0, "RPBE": 150.0}], "agreement": {"margin": 3.0, "all methods": {"on_each_member's_sign": {"agree": 3, "disagree": 0}, "on_each_pair's_order": {"agree": 3, "disagree": 0}}, "PBEsol against r2SCAN": {"on_each_member's_sign": {"agree": 3, "disagree": 0}, "on_each_pair's_order": {"agree": 3, "disagree": 0}, "mean_difference": -24.3, "mean_absolute_difference_as_percent_of_the_mean_size": 13.8, "mean_absolute_difference_in_changes_between_members_as_percent_of_their_mean_size": 76.9}, "RPBE against r2SCAN": {"on_each_member's_sign": {"agree": 3, "disagree": 0}, "on_each_pair's_order": {"agree": 3, "disagree": 0}, "mean_difference": -40.3, "mean_absolute_difference_as_percent_of_the_mean_size": 22.9, "mean_absolute_difference_in_changes_between_members_as_percent_of_their_mean_size": 26.9}}}]}